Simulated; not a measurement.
{"formula": "Bi2MnPdO6", "space_group": "R3", "property": "Bader charges", "method": {"name": "r²SCAN+U (U = 1.7 eV on Mn), with Bader's analysis of the density", "program": "our DFT code", "known_error": "In our tests on over 100 crystals, our DFT code's and VASP's mean charges of an element differed by 0.01 e in the median, and by about 0.3 e at most, in perchlorates, where our DFT code's match a calculation with all the electrons."}, "notes": ["A Bader charge is not an oxidation state: in a salt it's usually smaller, and in an alloy it also counts how the atoms share the space.", "Our own script averages the atoms' charges, and gives any maximum of the density on a bond between two like atoms of a non-metal or metalloid to those atoms.", "The values leave out spin–orbit coupling.", "The remaining notes are on the crystal's structure and ground state.", "In our tests on oxides, the gap in r²SCAN with a U missed measured ones by 0.5 eV on average, and was about as often too wide as too narrow.", "r²SCAN+U can choose the wrong magnetic order, or give one to a crystal that really has none."], "structure": {"cell": {"a": 5.662, "c": 13.944}, "sites": [["Bi", "3a", 0, 0, 0], ["Bi", "3a", 0, 0, 0.496], ["Mn", "3a", 0, 0, 0.2206], ["Pd", "3a", 0, 0, 0.7131], ["O", "9b", 0.0994, 0.3532, 0.7863], ["O", "9b", 0.1031, 0.7436, 0.2876]], "relaxed_in": "r²SCAN+U (U = 1.7 eV on Mn)", "starting_structure": "a calculated one from the Alexandria database"}, "values": {"mean_charges_e": {"Bi": 1.94, "Mn": 1.67, "Pd": 1.37, "O": -1.15}, "mean_basin_volumes_Å3": {"Bi": 18.1, "Mn": 8.6, "Pd": 11.4, "O": 12.2}}, "ground_state": {"method": "r²SCAN+U", "program": "our DFT code", "energy_above_hull_meV_per_atom": 108, "magnetic_order": "antiferromagnetic"}, "run_times": {"this_property": ["Our DFT code, r²SCAN+U single point with Bader charges (20 atoms, 168 k-points, spin-polarised): 1.8 min on 16 vCPUs (AMD EPYC)."]}}